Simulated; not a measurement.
{"material": "Zn0.67Mg0.33O with Ca on 4.17% of the cation sites, stress-free", "series": ["Wurtzites with 2 Ca on cation sites, in a cell of 48 formula units, stress-free: the host changes", "Zn0.67Mg0.33O with 2 X on cation sites, in a cell of 48 formula units, stress-free: the element X changes", "Zn0.67Mg0.33O with n Ca on cation sites, in a cell of 48 formula units, stress-free: the number n changes"], "method": "Plane-wave PAW DFT in our DFT code, with static nuclei, in a neutral periodic cell of 48 formula units, Zn30Mg16Ca2O48. Structures were searched with the learned potential PET-MAD, which also proposed the steps, and relaxed on r²SCAN+rVV10's forces at the k-point (¼, ¼, ¼). Values in r²SCAN, PBEsol and LDA are each relaxed again in that functional, on its own lattice, and HSE06's are single points on the r²SCAN+rVV10 structures. Energies, gaps and charges are taken on four k-points that include Γ, after a search for lower electronic states, which also tries spin in the main method, and in the others if the gap is narrow. A gap is between the last filled and the first empty level there, a defect's included. The smooth cutoff is centred at 570 eV, or 510 eV in HSE06. The cell's size and c/a are free, and it keeps its hexagonal shape. The cations are in one fixed quasi-random arrangement. Coordinations are Hoppe's effective ones, with their weighted bond lengths. The dopants' and vacancies' sites aren't searched again in the reversed state, so it can differ in energy. Uniform reversal is a climbing elastic band on which the columns of atoms along c are held in step. The atoms are otherwise free. A barrier is its top over the starting state. That top wasn't tested for a second unstable direction, so a lower way may lie beside it. The polarisation is half the charge that a reversal moves along c, by Berry phases. Those phases, and the images' and the reversed state's energies, are at (¼, ¼, ¼). The steepest slope is the field along c at which the band's own path would run downhill throughout. Nothing is relaxed in a field, so it only estimates the intrinsic coercive field. Real films switch by nuclei and moving walls, at lower fields. The free path holds no atoms, and its barrier depends on the cell's size. It was searched with PET-MAD, on which its way between the saddles rests. The other methods have only the saddle that is highest in the main one.", "known_errors": ["The checks against measurements give mean differences, for r²SCAN+rVV10 unless another method is named. Our marks were set beforehand. A value's is in brackets, and changes between compositions or stresses have to be within 50% of their size, with 80% going the right way.", "The polarisation, against the remanent one of AlScN, AlBN, AlYN, AlGdN, GaScN and ZnMgO films: 7% off on 15 values (mark 10%); the changes are 37% off; 6 of 6 go the right way. This met our marks.", "The steepest slope of a uniform reversal's energy against its polarisation, in stress-free cells, against alloy films' coercive fields: 4.0 times as large on 9 values (mark 50%). This missed our marks. In clamped AlScN it's 6 times. Films switch by nuclei and moving walls.", "That slope's relative changes, against those of coercive fields: the changes are 39% off; 12 of 14 go the right way. This met our marks.", "Barriers have no measured values. Other dopants weren't checked, nor the effects of vacancies.", "VASP's r²SCAN+rVV10 differs by 1% on 6 barriers (of 228 meV per formula unit on average).", "In undoped crystals, on 24 barriers (of 409 meV per formula unit on average), the differences from the RPA are 3% for r²SCAN+rVV10, 4% for r²SCAN, 8% for PBEsol, 4% for LDA and 2% for HSE06.", "The free path is searched twice, the second time harder, and the lower sound one is kept. ", "Our DFT code warns that the Berry phases' mesh is coarse, but 2×2×4 k-points changed 7 polarisations by 0.2% at most.", "Another quasi-random arrangement of the dopants changed 12 uniform barriers by 4% on average, and 19 meV per formula unit at most."], "starting_state": {"r²SCAN+rVV10": {"a_A": 3.264, "c_A": 5.159, "c_over_a": 1.581, "mean_u": 0.3855, "least_and_most_buckling_of_a_column_A": [0.45, 0.62], "volume_per_cation_site_A3": 23.79, "by_element": {"Zn": {"coordination": 4.0, "bond_A": 1.974, "bader_charge_e": 1.27}, "Mg": {"coordination": 4.0, "bond_A": 1.964, "bader_charge_e": 1.73}, "Ca": {"coordination": 4.0, "bond_A": 2.188, "bader_charge_e": 1.52}, "O": {"coordination": 3.9, "bond_A": 1.974, "bader_charge_e": -1.44}}}, "gap_eV": {"r²SCAN+rVV10": 2.13, "HSE06": 3.43}}, "uniform_reversal": {"by the layered hexagonal structure": {"motion": "Each buckled layer flattens, and buckles the other way.", "barrier_meV_per_formula_unit": {"r²SCAN+rVV10": 46.0, "r²SCAN": 54.7, "PBEsol": 53.3, "LDA": 49.4, "HSE06": 64.9}, "polarisation_uC_per_cm2": {"r²SCAN+rVV10": 79.9, "r²SCAN": 79.8, "PBEsol": 80.3, "LDA": 82.3}, "steepest_slope_as_a_field_there_and_back_MV_per_cm": {"r²SCAN+rVV10": [10.5, 10.7], "r²SCAN": [11.8, 11.8], "PBEsol": [11.4, 11.6], "LDA": [11.2, 11.3]}, "reversed_state's_energy_meV_per_formula_unit": {"r²SCAN+rVV10": 0.4, "r²SCAN": 0.4, "PBEsol": 0.4, "LDA": 0.4}, "r²SCAN+rVV10": {"anions'_mean_travel_against_the_cations_A": 1.182, "effective_charge_of_an_anion_over_that_travel_e": -2.01, "images": {"charge_switched_uC_per_cm2": [0.0, 6.3, 14.0, 23.7, 36.5, 49.9, 80.5, 111.1, 123.9, 136.1, 145.8, 153.6, 159.8], "energy_meV_per_formula_unit": [0.0, 4.8, 16.4, 30.2, 41.1, 44.3, 37.1, 46.1, 42.6, 31.4, 17.0, 5.2, 0.4], "largest_force_left_eV_per_A": 0.03}}, "top": {"r²SCAN+rVV10": {"a_A": 3.413, "c_A": 4.54, "c_over_a": 1.33, "mean_u": 0.5407, "least_and_most_buckling_of_a_column_A": [-0.19, -0.14], "volume_per_cation_site_A3": 22.9, "by_element": {"Zn": {"coordination": 4.1, "bond_A": 2.0, "bader_charge_e": 1.29}, "Mg": {"coordination": 4.4, "bond_A": 2.01, "bader_charge_e": 1.74}, "Ca": {"coordination": 4.8, "bond_A": 2.21, "bader_charge_e": 1.51}, "O": {"coordination": 4.2, "bond_A": 2.009, "bader_charge_e": -1.45}}}, "gap_eV": {"r²SCAN+rVV10": 2.16, "HSE06": 3.42}}}}, "lowest_free_path_found": {"search": "PET-MAD relaxed 10 paths, towards 1 reversed state. The one that was kept, by its r²SCAN+rVV10 top, began as the route by the layered hexagonal structure, taken as a moving front. It has 2 high summits in PET-MAD, of which r²SCAN+rVV10 refined 1.", "barrier_meV_per_formula_unit": {"r²SCAN+rVV10": 45.0, "r²SCAN": 53.7, "PBEsol": 52.4, "LDA": 48.3, "HSE06": 64.1}, "note": "Its columns are in step at its top, as at a saddle of uniform reversal, though a single atom can lead the motion there.", "r²SCAN+rVV10": {"barrier_eV_per_cell": 2.16, "columns_at_the_top": {"under a fifth of the way": 0, "on their way": 24, "over four fifths of the way": 0}}, "top": {"r²SCAN+rVV10": {"a_A": 3.415, "c_A": 4.535, "c_over_a": 1.328, "mean_u": 0.5401, "least_and_most_buckling_of_a_column_A": [-0.2, -0.07], "volume_per_cation_site_A3": 22.9, "by_element": {"Zn": {"coordination": 4.1, "bond_A": 2.0, "bader_charge_e": 1.29}, "Mg": {"coordination": 4.4, "bond_A": 2.012, "bader_charge_e": 1.74}, "Ca": {"coordination": 4.8, "bond_A": 2.218, "bader_charge_e": 1.51}, "O": {"coordination": 4.2, "bond_A": 2.01, "bader_charge_e": -1.45}}}, "gap_eV": {"r²SCAN+rVV10": 2.16, "HSE06": 3.42}}}, "changes": {"from": "ZnO with Mg on 33.3% of the cation sites, stress-free", "the barrier to uniform reversal by the layered hexagonal structure, in meV per formula unit": {"r²SCAN+rVV10": -5.2, "r²SCAN": -5.1, "PBEsol": -6.0, "LDA": -7.0, "HSE06": -5.1, "methods_agree_on_the_sign": "yes"}, "the barrier on the lowest free path found, in meV per formula unit": {"r²SCAN+rVV10": -6.1, "r²SCAN": -6.1, "PBEsol": -6.9, "LDA": -8.0, "HSE06": -5.9, "methods_agree_on_the_sign": "yes"}, "the polarisation that reverses by the layered hexagonal structure, in μC/cm²": {"r²SCAN+rVV10": -2.6, "r²SCAN": -2.4, "PBEsol": -2.3, "LDA": -2.6, "methods_agree_on_the_sign": "yes"}}, "r²SCAN+rVV10_structure_at_the_top_by_the_layered_hexagonal_structure": {"cell_A": [[10.24, 0.0, 0.0], [0.0, 11.824, 0.0], [0.0, 0.0, 9.08]], "fractional_positions": {"Zn": "0.0018 0.9994 0.9611; 0.1663 0.2514 0.9597; 0.0016 0.1654 0.2120; 0.0007 0.9988 0.4625; 0.1694 0.2459 0.4631; 0.0025 0.1625 0.7104; 0.1669 0.4156 0.7025; 0.1701 0.9195 0.2128; 0.9989 0.4963 0.4498; 0.0003 0.6676 0.7089; 0.1687 0.9197 0.7099; 0.3325 0.1670 0.2012; 0.4966 0.4220 0.2036; 0.4978 0.2514 0.4535; 0.3297 0.4988 0.9520; 0.5026 0.7502 0.9614; 0.4977 0.9143 0.2105; 0.4963 0.7518 0.4607; 0.5006 0.9168 0.7114; 0.8317 0.2430 0.9605; 0.6654 0.1671 0.2119; 0.6660 0.9982 0.4547; 0.8325 0.2440 0.4594; 0.6596 0.1613 0.7087; 0.6645 0.5054 0.9623; 0.8334 0.9222 0.2065; 0.6625 0.4974 0.4573; 0.8297 0.7546 0.4622; 0.6646 0.6715 0.7028; 0.8317 0.9191 0.7162", "Mg": "0.1729 0.4112 0.2204; 0.0058 0.4993 0.9733; 0.1652 0.7525 0.9522; 0.1729 0.7540 0.4723; 0.3330 0.9986 0.9596; 0.5021 0.2509 0.9675; 0.3351 0.0040 0.4631; 0.3362 0.1692 0.7201; 0.4988 0.4150 0.7177; 0.3371 0.6658 0.2068; 0.3368 0.5002 0.4694; 0.3362 0.6661 0.7157; 0.6657 0.9996 0.9676; 0.8285 0.4098 0.2057; 0.8316 0.7513 0.9600; 0.6610 0.6678 0.2187", "Ca": "0.0002 0.6711 0.2222; 0.8336 0.4152 0.7156", "O": "0.0010 0.9989 0.2327; 0.1693 0.2449 0.2345; 0.0010 0.1657 0.4804; 0.1660 0.4158 0.4692; 0.0018 0.9976 0.7317; 0.1654 0.2512 0.7292; 0.0022 0.1663 0.9828; 0.1725 0.4144 0.9949; 0.9996 0.4851 0.2191; 0.1851 0.7580 0.2419; 0.9995 0.6655 0.4822; 0.1690 0.9207 0.4822; 0.0167 0.5063 0.7464; 0.1690 0.7523 0.7247; 0.0003 0.6697 0.9793; 0.1678 0.9167 0.9819; 0.3358 0.0044 0.2333; 0.4969 0.2537 0.2190; 0.3369 0.1687 0.4936; 0.5013 0.4134 0.4906; 0.3349 0.0011 0.7312; 0.5030 0.2504 0.7432; 0.3333 0.1658 0.9694; 0.4974 0.4191 0.9720; 0.3349 0.5023 0.2435; 0.4969 0.7504 0.2316; 0.3354 0.6662 0.4900; 0.5003 0.9178 0.4802; 0.3319 0.4984 0.7194; 0.5003 0.7520 0.7320; 0.3311 0.6656 0.9743; 0.4978 0.9159 0.9827; 0.6641 0.0003 0.2228; 0.8334 0.2448 0.2318; 0.6621 0.1649 0.4755; 0.8323 0.4145 0.4698; 0.6642 0.9979 0.7411; 0.8313 0.2306 0.7305; 0.6654 0.1656 0.9863; 0.8317 0.4141 0.9839; 0.6649 0.4989 0.2282; 0.8168 0.7612 0.2317; 0.6654 0.6658 0.4701; 0.8321 0.9194 0.4871; 0.6524 0.5111 0.7333; 0.8318 0.7500 0.7327; 0.6669 0.6688 0.9931; 0.8346 0.9179 0.9771"}}, "run_times": ["one route's r²SCAN+rVV10 relaxations and elastic bands in our DFT code, with starts and steps from PET-MAD (96 atoms): 525 s on 8 vCPUs (AMD EPYC 9755).", "a search for paths with PET-MAD, and its r²SCAN+rVV10 saddles in our DFT code, 2 runs (96 atoms): 2,036 to 5,538 s each on 16 vCPUs (AMD EPYC 9755).", "r²SCAN+rVV10 single points in our DFT code, with a search for lower electronic states and Bader charges (96 atoms): 570 s on 8 vCPUs (AMD EPYC 9755).", "the phases, bands and saddle relaxed again in r²SCAN, in our DFT code, with steps from PET-MAD (96 atoms): 697 s on 8 vCPUs (AMD EPYC 9755).", "r²SCAN single points in our DFT code, with a search for lower electronic states (96 atoms): 167 s on 8 vCPUs (AMD EPYC 9755).", "the phases, bands and saddle relaxed again in PBEsol, in our DFT code, with steps from PET-MAD (96 atoms): 554 s on 8 vCPUs (AMD EPYC 9755).", "PBEsol single points in our DFT code, with a search for lower electronic states (96 atoms): 169 s on 8 vCPUs (AMD EPYC 9755).", "the phases, bands and saddle relaxed again in LDA, in our DFT code, with steps from PET-MAD (96 atoms): 343 s on 8 vCPUs (AMD EPYC 9755).", "LDA single points in our DFT code, with a search for lower electronic states (96 atoms): 120 s on 8 vCPUs (AMD EPYC 9755).", "HSE06 single points in our DFT code, with a search for lower electronic states (96 atoms): 41 s on one H100.", "r²SCAN+rVV10 single points in our DFT code, with a search for lower electronic states and Berry phases (96 atoms): 243 s on 8 vCPUs (AMD EPYC 9755).", "r²SCAN single points in our DFT code, with a search for lower electronic states and Berry phases (96 atoms): 229 s on 8 vCPUs (AMD EPYC 9755).", "PBEsol single points in our DFT code, with a search for lower electronic states and Berry phases (96 atoms): 196 s on 8 vCPUs (AMD EPYC 9755).", "LDA single points in our DFT code, with a search for lower electronic states and Berry phases (96 atoms): 179 s on 8 vCPUs (AMD EPYC 9755)."]}